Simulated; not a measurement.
{"material": "bilayer TaCoTe₄", "family": "van der Waals bilayers", "design": {"layer": "TaCoTe4"}, "joint": "bilayer TaCoTe₄", "method": "Two layers in vacuum, at 0 K, with their atoms and lattice relaxed in r²SCAN+rVV10 (PAW, 500 eV, and 700 eV for the lattice). They are also pressed up to 1.2 Å closer and relaxed again, and the lower minimum is kept. Stiffnesses are those between the layers' centres of mass, with each plane of atoms free to move as a whole, and that for shear is the mean of two directions. The parted layers keep the joint's lattice. Where a crystal has two unlike gaps that alternate, only one is calculated. Band gaps are found on a k-mesh, where any spin–orbit shift is r²SCAN's, and any shift to HSE06 is interpolated from a mesh that may be coarser. Energies and forces have no spin–orbit coupling or dipole correction. No other stacking, magnetic order or charge-density wave is sought.", "check_against_measurements": {"summary": "Against the shear modes of few-layer graphene, hBN and 18 stacks of chalcogenides, measured by Raman scattering or pump and probe, the mean shear stiffness was 38% off in a change between two of them, and it met the check's bar only without Bi₂Te₃ (Zhao et al., 2014), which had been set aside beforehand. It was too low in every case, and by 26 to 62% in the tellurides, among them MnBi₂Te₄ (Bartram et al., 2022), the only magnet or ternary, and one crystal's softer direction was threefold off (Froehlicher et al., 2017). Against breathing modes the normal stiffness was too low in 17 of 20 crystals, and most of its error is from Bi₂Te₃ and MnBi₂Te₄, whose measurements others contradict. The gap was 0.15 Å wider on average than 26 bulk crystals' (Crystallography Open Database), or 0.08 Å without the four whose outermost atoms are pnictogens. The work of separation missed its bar, and at 0.19 J/m² off in a change did no better than predicting none.", "properties": {"shear stiffness": {"bar": "met", "least_change_taken_as_resolved": "40%"}, "normal stiffness": {"bar": "missed, with an error in a change of 76% on all 20 crystals, against a bar of 28%, and 104% for predicting no change", "least_change_taken_as_resolved": "80%"}, "gap between the layers": {"bar": "missed, with an error in a change of 0.33 Å, against a bar of 0.15, and 0.64 for predicting no change", "least_change_taken_as_resolved": "0.35 Å"}}, "failed": {"work of separation": "an error in a change of 0.19 J/m², against a bar of 0.10 and 0.19 for predicting no change"}}, "start": "The layers began as they lie in a library's structure of the crystal, which a learned potential had relaxed. The library doesn't list that structure as measured. Their gap began at 2.99 Å. Once relaxed, they were pressed 1.2 Å closer and relaxed again, which led to the same energy, within 0.002 J/m².", "spins": "The spins began parallel. The cell's moment is 0.00 μB.", "k_mesh": [15, 5], "values": {"normal_stiffness_GPa_per_nm": 55.2, "breathing_mode_per_cm": 23.9, "breathing_mode_share_of_rigid_motion": 1.0, "shear_stiffness_GPa_per_nm": 19.4, "shear_modes_per_cm": [13.2, 15.1], "gap_between_outermost_nuclei_angstrom": 2.886, "nearest_atoms": "Te–Te", "nearest_distance_angstrom": 3.83, "work_of_separation_J_per_m2": 0.357, "rigid_pull_angstrom_and_J_per_m2": [[-0.36, 0.0521], [-0.18, 0.0111], [0.0, 0.0], [0.18, 0.008], [0.36, 0.0273], [0.54, 0.0527], [0.72, 0.0807], [0.9, 0.1088], [1.08, 0.1358]], "one_layer_as_it_lies_in_the_joint": {"method": "HSE06 without spin–orbit coupling; so small a gap may close between the mesh's points", "band_gap_eV": 0.17}, "bilayer": {"method": "r²SCAN+rVV10, as HSE06 gave no result, without spin–orbit coupling", "band_gap_eV": 0}}, "structure_before_relaxing": {"lattice_angstrom": [[3.7193, 0.0, 0.0], [0.0, 12.3845, 0.0], [0.0, 0.0, 25.92]], "symbols": ["Ta", "Co", "Te", "Te", "Te", "Te", "Te", "Te", "Co", "Ta", "Te", "Te", "Ta", "Te", "Te", "Co", "Te", "Te", "Te", "Ta", "Te", "Co", "Te", "Te"], "positions_angstrom": [[1.86, 0.713, 9.555], [0.0, 3.029, 9.382], [0.0, 1.429, 11.465], [1.86, 4.249, 10.676], [1.86, 2.507, 7.584], [1.86, 10.513, 10.985], [0.0, 11.558, 8.031], [0.0, 5.413, 8.286], [1.86, 6.628, 9.586], [0.0, 8.981, 9.44], [1.86, 8.252, 7.535], [0.0, 7.154, 11.376], [0.0, 11.671, 16.475], [0.0, 1.871, 17.905], [0.0, 9.878, 14.504], [1.86, 9.355, 16.302], [1.86, 10.956, 18.385], [0.0, 8.136, 17.596], [1.86, 0.826, 14.951], [1.86, 3.403, 16.36], [1.86, 6.971, 15.206], [0.0, 5.756, 16.506], [1.86, 5.231, 18.296], [0.0, 4.132, 14.455]], "layer": [0, 0, 0, 0, 0, 0, 0, 0, 0, 0, 0, 0, 1, 1, 1, 1, 1, 1, 1, 1, 1, 1, 1, 1]}, "structure": {"lattice_angstrom": [[3.6779, 0.0, 0.0], [0.0, 12.4171, 0.0], [0.0, 0.0, 25.92]], "symbols": ["Ta", "Co", "Te", "Te", "Te", "Te", "Te", "Te", "Co", "Ta", "Te", "Te", "Ta", "Te", "Te", "Co", "Te", "Te", "Te", "Ta", "Te", "Co", "Te", "Te"], "positions_angstrom": [[1.839, 0.719, 9.611], [0.0, 3.211, 9.501], [0.0, 1.53, 11.478], [1.839, 4.405, 10.792], [1.839, 2.6, 7.752], [1.839, 10.655, 11.133], [0.0, 11.682, 8.031], [0.0, 5.509, 8.337], [1.839, 6.701, 9.633], [0.0, 9.195, 9.562], [1.839, 8.401, 7.681], [0.0, 7.293, 11.396], [0.0, 11.693, 16.363], [0.0, 1.785, 17.846], [0.0, 9.817, 14.506], [1.839, 9.211, 16.257], [1.839, 10.891, 18.239], [0.0, 8.004, 17.537], [1.839, 0.705, 14.77], [1.839, 3.207, 16.225], [1.839, 6.929, 15.063], [0.0, 5.724, 16.342], [1.839, 5.093, 18.083], [0.0, 4.045, 14.363]], "layer": [0, 0, 0, 0, 0, 0, 0, 0, 0, 0, 0, 0, 1, 1, 1, 1, 1, 1, 1, 1, 1, 1, 1, 1]}, "run_times": ["r²SCAN+rVV10 relaxation of the lattice in the DFT code, 2 runs (24 atoms): 2,268 to 2,975 s each on 16 vCPUs (AMD EPYC).", "r²SCAN+rVV10 relaxation, 3 runs (12 to 24 atoms): 155 to 468 s each on 16 vCPUs (AMD EPYC).", "r²SCAN+rVV10 single points, 71 runs (24 atoms): 129 to 423 s each on 16 vCPUs (AMD EPYC, Intel Xeon).", "r²SCAN+rVV10 band edges, 4 runs (12 to 24 atoms): 75 to 781 s each on 16 vCPUs (AMD EPYC).", "HSE06 band edges (12 atoms): 3,170 s on 16 vCPUs (AMD EPYC).", "a step, with no result as it passed its time limit: 28,804 s on 16 vCPUs (AMD EPYC)."]}